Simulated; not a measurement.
{"formula": "RbTlFe2I8", "space_group": "C2/m", "property": "effective masses", "method": {"name": "r²SCAN+U+rVV10 without spin–orbit coupling or phonons, as the bare bands' conductivity masses, averaged over each edge's carriers at 300 K", "program": "The DFT code and BoltzTraP2 26.3.1"}, "notes": ["A carrier's mass is the harmonic mean over directions.", "The distance to the next band is the least at one k-point, among the states within 0.1 eV of the edge.", "Spin–orbit coupling on its heavy atoms can change the masses markedly.", "The moments are held in their order, which a real crystal may have lost at 300 K. Another order, even of nearly the same energy, can halve or double a heavy mass.", "These masses can depend strongly on the U, and with the same U two codes differed by a quarter in one of our tests. Real carriers in such a crystal may hop as small polarons, which are left out.", "The remaining notes are on the crystal's structure and ground state.", "In our tests on five chlorides and bromides, the gap in r²SCAN with a U was up to 1.5 eV too narrow.", "With spin–orbit coupling a gap in r²SCAN+U+rVV10 is usually too narrow, so it needn't be nearer the real one than the gap without.", "r²SCAN+U+rVV10 can choose the wrong magnetic order, or give one to a crystal that really has none."], "caution": "Some of these results are doubtful; see the notes after them.", "values": {"electron_mass_mₑ": 15, "electron_masses_by_direction_mₑ": {"at 7° from [10−1]": 14, "along b": 14, "at 21° from the normal to the ab plane": 17}, "electron_density_of_states_mass_mₑ": 11, "effective_density_of_conduction_states_at_300_K_per_cm3": 9.5e+20, "distance_to_the_next_conduction_band_of_its_spin_eV": 0.0, "hole_mass_mₑ": 2.9, "hole_masses_by_direction_mₑ": {"along b": 2.0, "at 4° from the normal to the bc plane": 2.3, "at 4° from c": 8.9}, "hole_density_of_states_mass_mₑ": 5.5, "effective_density_of_valence_states_at_300_K_per_cm3": 3.2e+20, "distance_to_the_next_valence_band_of_its_spin_eV": 0.02}, "structure": {"cell": {"a": 12.762, "b": 9.572, "c": 8.904, "beta": 108.26}, "sites": [["Rb", "2a", 0, 0, 0], ["Tl", "2c", 0, 0, 0.5], ["Fe", "4i", 0.3693, 0, 0.1964], ["I", "4i", 0.2458, 0, 0.3748], ["I", "4i", 0.2618, 0, 0.9028], ["I", "8j", 0.0023, 0.2909, 0.2631]], "relaxed_in": "r²SCAN+U+rVV10 (U = 2.5 eV on Fe)", "starting_structure": "a calculated one from the Alexandria database"}, "ground_state": {"method": "r²SCAN+U+rVV10", "program": "dft", "energy_above_hull_meV_per_atom": 101, "magnetic_order": "antiferromagnetic"}, "notes_on_the_results": {"notes": ["The magnetic cell is twice as large as the crystal's primitive cell. That folds the bands, so the next band can be the same one, brought from another wavevector.", "The remaining notes are on the crystal's structure and ground state.", "The crystal's relaxation began in space group P-3m1 with 12 atoms in the primitive cell, and didn't keep that symmetry.", "The ground state's band edges weren't searched for again with spin–orbit coupling, so its gap with that may be too wide."], "on_the_method": {"known_error": "We have no test on magnets or on bands as narrow as its electrons', whose masses depend strongly on the functional and the U, and whose real carriers often hop as small polarons."}}, "run_times": {"this_property": ["r²SCAN+U+rVV10 single point with band energies, 5 runs (24 atoms, 48 k-points, spin-polarised): from 2.6 min (bands at 157 k-points) to 17 min (bands at 320 k-points) on 16 vCPUs (Intel Xeon), summing to 38 min.", "r²SCAN+U+rVV10 single point with band energies, 2 runs (24 atoms, 48 k-points, spin-polarised): 2.4 min (bands at 1 k-point) and 3.6 min (bands at 5 k-points) on 4 vCPUs (Intel Xeon).", "BoltzTraP2, band interpolation and Boltzmann transport (24 atoms, 42 bands, 403 irreducible k-points): 30 s on 4 vCPUs (Intel Xeon).", "Together these used 11 vCPU-hours."]}}